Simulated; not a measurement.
{"formula": "Hf5Ru4Ir", "space_group": "P4/mmm", "property": "plasma frequency and Fermi velocity", "method": {"name": "r²SCAN", "program": "The DFT code and BoltzTraP2 26.3.1", "known_error": "In our tests on 28 metals, its plasma frequencies missed the measured ones by 13% in the median and were mostly too high, most of all in the magnets Fe and FeSn, at 1.7 and 2.6 times the measured."}, "notes": ["BoltzTraP2 interpolated the bands from 14309 irreducible k-points. The sums over the Fermi surface are at 300 K, without spin–orbit coupling. The plasma frequency is Drude's, unscreened. All electrons are taken to have one mean free path λ, which isn't calculated. Correlations that make electrons heavier are left out."], "structure": {"cell": {"a": 3.247, "c": 16.076}, "sites": [["Hf", "1a", 0, 0, 0], ["Hf", "2g", 0, 0, 0.1997], ["Hf", "2g", 0, 0, 0.3994], ["Ru", "2h", 0.5, 0.5, 0.1003], ["Ru", "2h", 0.5, 0.5, 0.3008], ["Ir", "1d", 0.5, 0.5, 0.5]], "relaxed_in": "r²SCAN", "starting_structure": "a calculated one from the Alexandria database"}, "values": {"plasma_frequency_eV": 3.95, "rms_fermi_velocity_1e5_m_per_s": 5.74, "resistivity_times_mean_free_path_1e-16_ohm_m2": 19.7, "lowest_plasma_frequency_eV": 3.3, "highest_plasma_frequency_eV": 4.24, "resistivity_times_mean_free_path_along_best_axis_1e-16_ohm_m2": 17.1, "resistivity_times_mean_free_path_along_worst_axis_1e-16_ohm_m2": 28.3}, "ground_state": {"method": "r²SCAN", "program": "dft", "energy_above_hull_meV_per_atom": 22, "magnetic_order": "none"}, "notes_on_the_results": {"notes": ["The plasma frequency is 4.24 eV in the ab plane and 3.30 along c, with a root mean square of 3.95. On their own k-mesh, these sums have 0.31 states per eV and atom at the Fermi level.", "The resistivity times λ is 17.1 × 10⁻¹⁶ Ω m² in the ab plane and 28.3 along c, with a harmonic mean of 19.7."]}, "run_times": {"this_property": ["r²SCAN single point with band energies (10 atoms, 288 k-points, bands at 56 k-points): 17 s on 4 vCPUs (AMD EPYC).", "r²SCAN single point with band energies, 30 runs (10 atoms, 288 k-points): from 12 s (bands at 128 k-points) to 53 s (bands at 1,080 k-points) on 16 vCPUs, summing to 15 min.", "BoltzTraP2, band interpolation and Boltzmann transport, 5 runs (10 atoms): from 6 s (11 bands, 56 irreducible k-points) to 30 s (11 bands, 1,965 irreducible k-points) on 4 vCPUs (AMD EPYC), summing to 60 s.", "BoltzTraP2, band interpolation and Boltzmann transport, 2 runs (10 atoms, 11 bands): 2.3 min (5,400 irreducible k-points) and 19 min (14,309 irreducible k-points) on 32 vCPUs (Intel Xeon).", "Together these used 15 vCPU-hours."]}}